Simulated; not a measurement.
{"formula": "Mg2CdZnO4", "space_group": "I-42m", "property": "point defect", "of": {"defect": "Li on Mg's site"}, "method": {"name": "HSE06 supercell at one k-point, with the atoms held where r²SCAN left them after a search in PBEsol, and corrected for its size", "program": "VASP 6.6.1, with our DFT code for the band gap and the permittivities, and pydefect 0.10.1 for the correction", "known_error": "Only two deep acceptors' levels were checked, which were 0.06 and 0.13 eV deeper than measured; it binds localised holes less deeply than our study in r²SCAN, by up to 2 eV in the widest gaps."}, "notes": ["Charges from +1 to −1 were calculated, in a supercell of 80 atoms whose images lie 10.4 Å apart. There, at one mean-value k-point, away from Γ, VASP relaxed ten defect structures with PBEsol, and then, with r²SCAN, the best at each charge that the defect held. A relaxation stops, often at its first step in the second functional, once it is predicted to gain under 4 meV more in the first or 8 meV in the second, and that gain is counted. One that runs out of steps may have up to 50 meV left. The size correction (after Kumagai and Oba) uses a static permittivity of 7.2 to 7.5 by axis.", "This Li has no valence electron left to give once the defect's charge is −1, so at +1 the further holes are on the host's atoms. Only the nearest neighbours are listed, so longer bonds may be left out.", "The remaining notes are on the crystal's structure and ground state.", "The gap of an oxide of Zn, Cd, In or tetravalent Sn in r²SCAN is often half the real one."], "caution": "Some of these results are doubtful; see the notes after them.", "values": {"host_band_gap_eV": 2.99, "stable_charges": [1, 0, -1], "further_charges_may_be_stable": true, "transition_levels": [{"charges": "+1/0", "above_valence_band_eV": 0.46, "below_conduction_band_eV": 2.53}, {"charges": "0/-1", "above_valence_band_eV": 0.67, "below_conduction_band_eV": 2.32}]}, "structure": {"cell": {"a": 4.707, "c": 9.241}, "sites": [["Mg", "4d", 0, 0.5, 0.25], ["Cd", "2a", 0, 0, 0], ["Zn", "2b", 0, 0, 0.5], ["O", "8i", 0.2304, 0.2304, 0.3649]], "relaxed_in": "r²SCAN", "starting_structure": "a calculated one from the Alexandria database"}, "ground_state": {"method": "r²SCAN", "program": "our DFT code", "energy_above_hull_meV_per_atom": 99, "magnetic_order": "none"}, "notes_on_the_results": {"notes": ["VASP then ran HSE06 on three of the defect's structures and on the perfect cell, with the atoms held. Those are the states that were stable in r²SCAN or might become so, and the hybrid hasn't tested any other charge. The valence-band top is the perfect cell's highest level, moved by r²SCAN's step from its k-point to the true top, and the gap of 3.0 eV is HSE06's by our DFT code.", "As the Fermi level rises through the gap, the defect's charge goes from +1 to 0, then −1. (+1/0) lies 0.46 eV above the valence-band top and 2.53 eV below the conduction-band bottom. (0/−1) lies 0.67 eV above the valence-band top and 2.32 eV below the conduction-band bottom.", "Counting from the valence-band top, the study from r²SCAN's energies, in the same gap, has (0/−1) at 1.06 eV. That study's energy at a charge of 0 isn't plain r²SCAN's, whose self-interaction tends to spread a carrier. The trapped hole's energy is taken from its orbital, as calculated in the same structure without that carrier.", "At a charge of −1, it has 4 O at 1.98 to 2.02 Å, where Mg had 4 O at 1.98 Å. At a charge of 0, with one unpaired electron and 75% of the atoms' spin on one O, it has 3 O at 1.92 Å, where Mg had 4 O at 1.98 Å (of which 1 O is now 2.59 Å away), and lies 0.3 Å off the site. At a charge of +1, it has 4 O at 1.87 to 2.04 Å, where Mg had 4 O at 1.98 Å, and lies 0.4 Å off the site, and one O atom has moved 1.1 Å off its site, and two O have formed a bond of 1.53 Å.", "With self-interaction taken out, the study in r²SCAN traps a hole 1.06 eV from the valence-band top, at a charge of 0. Methods can differ by half an eV or more on such a carrier, even on one structure.", "No starting structure put a second hole into the first one's distortion, so a state with two may lie lower than any here, which would deepen its level or add one.", "The charge 0 is stable by only 0.11 eV, which is within this method's error, so it may not be stable at all. HSE06 often makes so wide a gap too narrow, by a few tenths of an eV or, in the widest, by over 2 eV, so levels may lie further from one edge or both than is given, and one just inside the true gap may be missed."]}, "run_times": {"this_property": ["Our DFT code, r²SCAN single point (8 atoms, 5×5×5 k-mesh): 4 s on 4 vCPUs (AMD EPYC 9R45).", "Our DFT code, HSE06 single point with band energies (8 atoms, 5×5×5 k-mesh, bands at 1 k-point): 26 s on 16 vCPUs (Intel Xeon).", "Our DFT code, r²SCAN single point with band energies (8 atoms, 6×6×6 k-mesh, bands at 4 k-points): 7 s on 4 vCPUs (Intel Xeon).", "Our DFT code, r²SCAN DFPT Γ-point phonons, permittivity and Born charges with their ground state (8 atoms, 128 k-points, further k-points of its own for the field's response): 39 s on 4 vCPUs (AMD EPYC).", "pydefect, finite-size charge corrections, 14 runs: 2 to 3 s each on 4 vCPUs, summing to 30 s.", "Its runs, timed or not, include those on the perfect crystal, and the semilocal search for the defect's structures."]}}